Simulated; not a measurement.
{"step": "CH3N(C)CH2C(CH3)O* → CH3N(C)CH2C(CH2)O* + H*", "face": "Ni(111)", "about": "Part of a network of reactions for the thermal atomic layer deposition of Ni on itself. The slab was cut from the crystal at rev-vdW-DF2's lattice (a = 3.497 Å), and is 6.1 Å thick, with its lowest 50% of atoms held. It's a magnet in rev-vdW-DF2, with up to 0.7 μB on an atom, and the learned potentials that proposed its structures take no spin. In rev-vdW-DF2's tests of this slab with Cl, CO and an adatom, a finer k-mesh than the energies' moved an energy of adsorption by up to 0.01 eV (0.8%), a wider cell (where the site was the same) by 0.007 eV (0.4%), and more held layers by 0.01 eV (0.6%), where the percentages are of those energies' mean size. r²SCAN+rVV10 makes the clean slab a stronger magnet than rev-vdW-DF2 does (0.81 μB an atom against 0.65), and can stand apart on it: counted from CH₄ and H₂, it puts a C atom 0.48 eV higher, against at most 0.13 on the pure metals without spin.", "method": "Plane-wave PAW DFT in our DFT code. rev-vdW-DF2 made the structures and vibrations, from starts that learned potentials proposed, and r²SCAN+rVV10, optB88-vdW and RPBE are single points on those structures. optB88-vdW is close kin to rev-vdW-DF2, so their agreement shows little, and RPBE has no dispersion, so it binds large fragments too weakly. A star marks what is adsorbed. Each fragment is alone in its cell on a clean face, where a film that grows is crowded and rough. Energies are electronic, with no zero-point energy unless they say so. The slab is Ni64, with its lowest 32 atoms held, in a cell of 0.85 nm² by 22.5 Å, with a dipole correction. Its k-mesh is 2×2 shifted for structures and 3×3 shifted for energies, which are extrapolated from a Gaussian smearing of 0.2 eV. Each energy had a search for lower electronic states. rev-vdW-DF2's also tested for a magnet, and the other methods have spin only where it found one. Wavenumbers are with the slab held still, so by the reduced mass the stretch of a bond to one of its atoms is too low, by up to about half where that atom is much the lighter. Reactants and products are each at their lowest found, and apart, from runs that aren't among those timed here. Atoms count as bonded within 1.22 times the sum of their covalent radii plus 0.1 Å, and hollows of different stacking aren't told apart.", "search": "The learned potential PET-MAD began 18 scans and 40 guesses with the bonds half made, and refined the lowest, which it also tried at 24 other places. Another learned potential climbed from 32 copies of the lowest tops. DFT tried 4 of the lowest paths, and a lower one may exist. Moves between sites and conformers are taken to be faster than the step. One calculator jumped between all these structures, which is the likely cause of any warning on its trajectory's energy.", "known_errors": ["Against 15 barriers of small molecules on Ru, Rh, Ir and NiAl, derived from measurements (three are those of functionals that match molecular beams, one of them RPBE), the mean absolute error was 0.41 eV (46% of the mean size) in rev-vdW-DF2, 0.50 (55%) in r²SCAN+rVV10, 0.35 (39%) in optB88-vdW and 0.16 (18%) in RPBE. On average rev-vdW-DF2 put the 7 from the gas 0.56 eV (77%) too low, the 5 splittings on the surface 0.29 eV (31%) too low and the 3 recombinations 0.28 eV (22%) too high. In rev-vdW-DF2, 29 differences between them of over 0.2 eV (0.87 on average) were 58% off, and 86% had the right sign. So rev-vdW-DF2 missed our pass mark (0.2 eV and 25%, with differences under 50% off and 85% right in sign). RPBE met it. Trends between faces are barely tested. No measured case had a halogen, a precursor or a large ligand, or was on Mo or a silicide.", "A random 162 steps were searched again on PET-MAD alone, about three times as hard and from another seed. In rev-vdW-DF2 its top was over 0.1 eV lower (about 14% of a typical barrier) in 24, and that much higher in 11. Only 10 of the lower ones were converged saddles that lead to the products, and those were at most 0.5 eV lower.", "As a test of the program alone, VASP made r²SCAN+rVV10 single points on the same structures for 1099 steps of smaller fragments without spin. Its barriers differed from our DFT code's by a mean 0.004 eV (0.6% of their mean size), and by at most 0.03."], "outcome": "The top is a saddle that was converged on DFT's forces, with a negative curvature along its mode. DFT relaxations from its two sides gave the structures before and after it. Those could stop at 0.05 eV/Å, so either may be a shelf and no true minimum.", "top_above_the_reactants_eV": {"rev-vdW-DF2": 0.52, "r²SCAN+rVV10": 0.62, "optB88-vdW": 0.6, "RPBE": 0.55, "range": "0.10 eV, 17% of their mean size (0.10 eV without RPBE)"}, "reaction_energy_eV": {"rev-vdW-DF2": -0.39, "r²SCAN+rVV10": -0.47, "optB88-vdW": -0.26, "RPBE": -0.21, "range": "0.26 eV, 78% of their mean size (0.21 eV without RPBE)", "signs": "agree"}, "rates": {"about": "By transition-state theory, at kT/h over the highest in free energy of the top and the two sides, with no tunnelling, diffusion or count of equivalent paths. Where two fragments meet, a constant is per site, and is to be multiplied by both coverages. The adsorbate's atoms vibrate harmonically on a rigid slab, with imaginary modes and those under 50 cm⁻¹ raised to that, which understates the entropy of what is loosely bound.", "°C": [200, 300, 400], "forward": {"rev-vdW-DF2_zero_point_change_to_the_top_eV": -0.15, "rev-vdW-DF2_prefactor_over_the_top_at_300_°C_per_s": "6.8e+12", "log10_rate_constant_per_s": {"rev-vdW-DF2": [8.9, 9.6, 10.1], "r²SCAN+rVV10": [7.8, 8.7, 9.4], "optB88-vdW": [8.0, 8.9, 9.5], "RPBE": [8.5, 9.3, 9.9], "range": [1.1, 0.9, 0.7], "range_without_RPBE": [1.1, 0.9, 0.7]}}, "backward": {"rev-vdW-DF2_zero_point_change_to_the_top_eV": 0.0, "rev-vdW-DF2_prefactor_over_the_top_at_300_°C_per_s": "1.2e+13", "log10_rate_constant_per_s": {"rev-vdW-DF2": [3.4, 5.2, 6.4], "r²SCAN+rVV10": [1.5, 3.6, 5.0], "optB88-vdW": [3.9, 5.6, 6.7], "RPBE": [4.9, 6.4, 7.4], "range": [3.4, 2.8, 2.4], "range_without_RPBE": [2.4, 2.0, 1.7]}}}, "in_rev-vdW-DF2": {"apart": {"CH3N(C)CH2C(CH3)O*": "C to 3 Ni; C to 1 Ni; O to 2 Ni", "CH3N(C)CH2C(CH2)O*": "C to 3 Ni; C to 1 Ni; C to 2 Ni; O to 1 Ni", "H*": "H to 3 Ni"}, "along_the_path": {"before": {"eV_against_the_top_on_the_structures_mesh": -0.38, "parting_C11–H14_Å": 1.1, "bonded": "C to 3 Ni; C to 1 Ni; O to 2 Ni"}, "top": {"eV_against_the_top_on_the_structures_mesh": 0.0, "parting_C11–H14_Å": 1.41, "bonded": "C to 3 Ni; C to 1 Ni (×2); H to 1 Ni; O to 1 Ni"}, "after": {"eV_against_the_top_on_the_structures_mesh": -0.41, "parting_C11–H14_Å": 2.29, "bonded": "C to 3 Ni; C to 1 Ni; H to 3 Ni; O to 1 Ni"}}, "at_the_top": {"bonds_to_the_slab_Å": {"C1–Ni(s)": [1.84, 1.87, 1.89], "C10–Ni(s)": [2.15], "C11–Ni(s)": [2.13], "H14–Ni(s)": [1.62], "O15–Ni(s)": [1.93]}, "own_bonds_Å": {"C1–N2": 1.34, "N2–C3": 1.46, "N2–C7": 1.46, "C7–C10": 1.55, "C10–C11": 1.47, "C10–O15": 1.31}, "bader_charge_e": -0.66, "bader_charges_e": {"C1": 0.1, "N2": -1.09, "C3": 0.33, "C7": 0.34, "C10": 0.62, "C11": -0.12, "O15": -1.07}, "work_function_eV": {"clean": 5.33, "with_it": 3.88}, "d_band_centre_of_the_bonded_atoms_when_clean_eV": -1.46, "moment_of_the_cell_μB": {"clean": 41.45, "with_it": 39.01}, "largest_move_of_a_slab_atom_Å": 0.28, "wavenumbers_cm-1": "730i 66 107 114 131 169 233 249 274 307 362 381 407 430 472 549 560 652 779 873 900 935 1032 1055 1067 1085 1154 1175 1225 1246 1326 1356 1389 1391 1423 1429 1464 1472 2910 2924 2958 2982 2990 3041 3063", "structure_Å": "C1 0.00 0.00 1.22; N2 0.34 -0.02 2.52; C3 -0.21 -1.04 3.42; H4 -1.17 -1.38 3.02; H5 0.49 -1.89 3.49; H6 -0.35 -0.60 4.42; C7 1.59 0.63 2.87; H8 1.52 1.71 2.66; H9 1.74 0.50 3.96; C10 2.82 0.02 2.16; C11 4.08 0.73 2.34; H12 4.91 0.09 2.66; H13 4.01 1.67 2.90; H14 4.75 1.30 1.23; O15 2.80 -1.29 2.00; Ni(s) -0.15 -1.44 0.04; Ni(s) -1.35 0.71 0.12; Ni(s) 1.11 0.77 -0.03; Ni(s) 3.55 0.75 0.28; Ni(s) 2.38 -1.46 0.12"}}, "run_times": ["a search for a fragment's poses with the learned potential PET-MAD (79 atoms): 494 s on 16 vCPUs (AMD EPYC).", "a search for a step's saddles with the learned potential PET-MAD (79 atoms): 1,042 s on 16 vCPUs (AMD EPYC).", "rev-vdW-DF2 search for a saddle and its ends in our DFT code, with the learned potential PET-MAD choosing the steps, 2 runs (79 atoms): 1,355 to 2,224 s each on 16 vCPUs (Intel Xeon).", "rev-vdW-DF2 relaxation of a slab in our DFT code (64 atoms): 78 s on 16 vCPUs (AMD EPYC).", "rev-vdW-DF2 single point on a slab in our DFT code, with a search for lower electronic states, 3 runs (64 to 79 atoms): 145 to 177 s each on 16 vCPUs (AMD EPYC, Intel Xeon).", "r²SCAN+rVV10 single point on a slab in our DFT code, with a search for lower electronic states, 2 runs (64 to 79 atoms): 550 to 651 s each on 16 vCPUs (Intel Xeon).", "optB88-vdW single point on a slab in our DFT code, with a search for lower electronic states, 2 runs (64 to 79 atoms): 141 to 158 s each on 16 vCPUs (AMD EPYC).", "RPBE single point on a slab in our DFT code, with a search for lower electronic states, 2 runs (64 to 79 atoms): 316 to 463 s each on 16 vCPUs (Intel Xeon).", "searches for saddles and their ends with a learned potential, and not DFT (79 atoms): 23 s on one shared H100.", "rev-vdW-DF2 force constants of an adsorbate by finite differences in our DFT code, 3 runs (79 atoms): 670 to 1,066 s each on 16 vCPUs (AMD EPYC, Intel Xeon)."]}